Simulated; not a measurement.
{"material": "anatase TiO₂ with 1 Te for Ti in 8 formula units, stress-free", "wanted": "its permittivity, soft modes and gap, as a capacitor's dielectric", "series": ["anatase TiO₂ with 1 M for Ti in 8 formula units, stress-free: M changes", "anatase TiO₂ with n times 1 Te for Ti, in the lowest arrangement found, stress-free: the share changes", "anatase TiO₂ with n times 1 Te for Ti, with its cations in a quasi-random order, stress-free: the share changes"], "method": "Plane-wave PAW DFT in VASP 6.6.1 (a patched build, r10), at 0 K and without spin, in a neutral periodic cell, Ti₇TeO₁₆. It has a cutoff of 600 eV, mostly the GW potentials, a correction for Pulay stress, and 8 k-points, moved a quarter of a step off Γ. The learned potential PET-MAD searched for distortions from 34 shaken starts, and PBEsol relaxed its lowest minimum. Each functional relaxed the atoms and the lattice itself, and went on downhill wherever a vibration at Γ was unstable, alone or with a strain, whose stiffness was taken from the learned potential. So only distortions with this cell's period were tried. Force constants are by central differences: along all 69 directions in PBEsol, and along the soft and polar ones (24 in r²SCAN+rVV10 and 27 in the LDA) in the others, with PBEsol's between the rest. Optical permittivities and Born charges are by perturbation theory, which VASP doesn't have for meta-GGAs. So each permittivity that is labelled r²SCAN+rVV10 has that functional's structure and forces, but PBEsol's optical part and Born charges on that structure. For fields of 1 MV/cm, the atoms are relaxed at fixed strain under the field's forces on their zero-field Born charges, with the symmetry that the field leaves. Gaps are on a finer mesh through Γ. A hybrid's is for the r²SCAN+rVV10 structure, as PBEsol's gap there plus the hybrid's change from it on a coarse mesh. The dielectric-dependent hybrid is PBE0 with its share of exact exchange set to 1 over PBEsol's mean optical permittivity there.", "definitions": "Permittivities are relative and at fixed strain, for one domain with classical ions at 0 K, and have no part from moving walls, hopping defects or carriers. a, b and c are the conventional axes of the ideal anatase structure, as this cell deforms them. Where it shears them, values along a, b and c are along the three perpendicular directions that lie nearest to them. A mean is a third of the trace. A numerical range is for every force constant being 0.1 eV/Å² stiffer or softer, and a permittivity is given as over a value where a direction that carries a dipole is too flat to resolve. The permittivity between two fields is the change in electric displacement over the change in field, each applied to the relaxed cell. An axis's soft mode is the lowest transverse vibration that gives at least a tenth of the ions' permittivity along it, or else the one that gives most. Where several give about a tenth, a slight change in the forces can change which that is. A negative frequency is an imaginary one. A polar distortion is one that allows a polarisation which the ions on their ideal sites wouldn't, and may be only a dopant's off-centring. Shifts are from the nearest ideal sites, less the anions' mean shift. Their polarisation has no part from the electrons, and includes that of the atoms that move around a dopant or vacancy, which isn't ferroelectricity. Space groups hold within 0.012 Å, and coordinations are Hoppe's effective ones. A cell's framework is the bonds of the cations on Ti's sites, up to 1.3 times each one's mean length. The cell counts as its phase while it keeps most of the ideal framework's bonds, gains few others, and keeps roughly its shape, so it may be tilted, distorted, or rebuilt around a dopant.", "known_errors": ["Against measurements, where the first method is judged by marks that were set beforehand. In these checks alone, a cell with any polar distortion counts as having a 1/ε of 0, since none of the measured crystals is ferroelectric.", "1/ε of rutile, anatase, SnO₂ and GeO₂ at room temperature, in r²SCAN+rVV10, PBEsol and the LDA: 7 values are off by a mean 27%, 31% and 21%, or with signs −23%, −31% and −19% (mark 20%). That misses.", "1/ε of rutile, titanates and BaZrO₃ under 50 K, in r²SCAN+rVV10, PBEsol and the LDA: 6 values are off by a mean 32%, 49% and 31%, or with signs −27%, −49% and −2.7% (mark 20%). That misses.", "1/ε between undoped oxides or their axes, in r²SCAN+rVV10, PBEsol and the LDA: 20 changes are off by 23%, 24% and 26% of their mean size (mark 50%); the sign is right in 20, 20 and 20 of 20 (mark 80%). That passes. Scored again afterwards, with each polar cell's own permittivity: 20 changes are off by 24%, 26% and 26% of their mean size; the sign is right in 20, 19 and 20 of 20.", "1/ε with doping or alloying, in rutile, perovskites and MgO, where Al in rutile has only a sign, in r²SCAN+rVV10, PBEsol and the LDA: 7 changes are off by 132%, 122% and 136% of their mean size (mark 50%); the sign is right in 8, 5 and 7 of 10 (mark 80%). That misses. Scored again afterwards, with each polar cell's own permittivity: 7 changes are off by 62%, 72% and 63% of their mean size; the sign is right in 8, 6 and 7 of 10.", "SrTiO₃'s permittivity between ±1 MV/cm at room temperature, from a fit that is probably extrapolated, and which of two directions in rutile a field lowers more, in r²SCAN+rVV10, PBEsol and the LDA: 1 value is off by 39%, 54% and 17%, or with signs 39%, 54% and 17% (mark 30%); the sign is right in 1, 1 and 1 of 1 (mark 100%). That misses.", "Undoped oxides' soft modes at room temperature, in r²SCAN+rVV10, PBEsol and the LDA: 11 values are off by a mean 17%, 27% and 15%, or with signs −14%, −27% and −9% (mark 15%). That misses.", "Undoped oxides' lattice constants at room temperature, in r²SCAN+rVV10, PBEsol and the LDA: 12 values are off by a mean 0.2%, 0.3% and 1.2%, or with signs −0.2%, −0.3% and −1.2% (mark 0.5%). That passes.", "Undoped oxides' optical permittivity, which for the first method is PBEsol's on its structure, in r²SCAN+rVV10, PBEsol and the LDA: 7 values are off by a mean 15%, 16% and 15%, or with signs 15%, 16% and 15% (mark 10%). That misses.", "Undoped oxides' gaps, mostly optical ones, in HSE06, the dielectric-dependent hybrid, r²SCAN+rVV10, PBEsol and the LDA: 18 values are off by a mean 8%, 6%, 29%, 42% and 40%, or with signs −2.6%, 3.0%, −29%, −42% and −40% (mark 10%); 11 changes are off by 38%, 20%, 38%, 48% and 43% of their mean size (mark 50%); the sign is right in 10, 11, 10, 9 and 10 of 11 (mark 80%). That passes.", "A ferroelectric cell's permittivity is that of one frozen domain. So a dopant or strain that makes it more polar can lower it here, and yet raise it at room temperature, by bringing the Curie point nearer. No such permittivity has a check against measurements.", "A finer k-mesh moved a soft mode's force constant by up to 0.1 eV/Å² in rutile, anatase and SrTiO₃, which is about 3% of a permittivity of 100, and 30% of one of 1,000. Equivalent axes can differ by as much. Four cases were repeated whole on finer meshes, which moved their gaps by under 1%.", "In the first 63 repeats in Quantum ESPRESSO, with other potentials, PBEsol's 1/ε differed by a median 3%. Soft crystals differed more: KTaO₃'s permittivity was about 330 here and 2,500 there, and BaO's 109 and 75.", "A doped cell is one arrangement, and not an average over them. So the arrangement, and the cell's shape, can decide the sign of a change, and of a trend with the share.", "The learned potential slightly favours polar forms. Of the first 135 cells that were searched again from another seed, two ended lower, by 1 and 4 meV per formula unit. "], "doubts": ["Some of these results are doubtful; see the notes after them."], "static_permittivity_along_a_b_c": {"r²SCAN+rVV10": [65.5, 57.9, 30.4], "PBEsol": [87.5, 82.3, 38.6], "LDA": [96.5, 96.5, 37.1]}, "mean_static_permittivity": {"r²SCAN+rVV10": 51.3, "PBEsol": 69.5, "LDA": 76.7}, "principal_static_permittivities": {"r²SCAN+rVV10": [25.1, 63.1, 65.5], "PBEsol": [31.1, 87.5, 89.8], "LDA": [37.1, 96.5, 96.5]}, "optical_permittivity_along_a_b_c": {"PBEsol on the r²SCAN+rVV10 structure": [7.22, 7.03, 6.47], "PBEsol": [7.54, 7.49, 6.77], "LDA": [7.96, 7.96, 7.06]}, "along a (the most polarisable axis in PBEsol)": {"static_permittivity's_numerical_range": {"r²SCAN+rVV10": [63.5, 69.5], "PBEsol": [84.2, 92.4], "LDA": [91.7, 103]}, "permittivity_between_fields_of_±1_MV_per_cm": {"r²SCAN+rVV10": 64.3, "PBEsol": 85.7, "LDA": 91.9}, "polarisation_gained_in_each_field_uC_per_cm2": {"r²SCAN+rVV10": [5.6, 5.6], "PBEsol": [7.5, 7.5], "LDA": [8.05, 8.05]}, "energy_stored_in_each_field_J_per_cm3": {"r²SCAN+rVV10": [2.77, 2.77], "PBEsol": [3.71, 3.71], "LDA": [3.92, 3.92]}}, "soft_mode_along_a_b_c_per_cm": {"r²SCAN+rVV10": [241, 223, 262], "PBEsol": [130, 193, 82], "LDA": [105, 105, 99]}, "its_share_of_the_ions'_permittivity": {"r²SCAN+rVV10": [0.54, 0.24, 0.1], "PBEsol": [0.12, 0.14, 0.13], "LDA": [0.36, 0.36, 0.26]}, "the_cell's_lowest_and_highest_optical_vibration_per_cm": {"PBEsol": [50, 786]}, "gap_eV": {"r²SCAN+rVV10": 1.13, "PBEsol": 0.8, "LDA": 0.55, "HSE06": 2.03, "dielectric-dependent hybrid": 1.98}, "dielectric-dependent_hybrid's_share_of_exact_exchange": 0.145, "space_group": {"r²SCAN+rVV10": "Cm, with a polar distortion", "PBEsol": "Cm, with a polar distortion", "LDA": "P-42m"}, "a_b_c_A": {"r²SCAN+rVV10": [3.813, 3.834, 9.768], "PBEsol": [3.815, 3.825, 9.753], "LDA": [3.789, 3.789, 9.654]}, "angles_deg": {"r²SCAN+rVV10": [92.4, 90.0, 90.0], "PBEsol": [91.5, 90.0, 90.0], "LDA": [90.0, 90.0, 90.0]}, "volume_per_formula_unit_A3": {"r²SCAN+rVV10": 35.67, "PBEsol": 35.56, "LDA": 34.64}, "mean_polar_shift_of_Ti_along_a_b_c_A": {"r²SCAN+rVV10": [0.0, 0.038, -0.003], "PBEsol": [0.0, 0.027, -0.003], "LDA": [0.0, 0.0, 0.0]}, "polarisation_of_the_ions'_shifts_by_formal_charges_uC_per_cm2": {"r²SCAN+rVV10": 6.7, "PBEsol": 4.5, "LDA": 0.0}, "what_explains_them_in_r²SCAN+rVV10": {"by_element": {"Ti": {"mean_bond_A": 1.944, "shortest_bond_A": 1.815, "coordination": 5.7, "largest_shift_A": 0.21, "mean_PBEsol_born_charge_along_a_b_c_e": [6.44, 6.34, 5.65]}, "Te": {"mean_bond_A": 2.044, "shortest_bond_A": 1.926, "coordination": 5.0, "largest_shift_A": 0.13, "mean_PBEsol_born_charge_along_a_b_c_e": [6.85, 5.43, 5.83]}, "O": {"largest_shift_A": 0.33, "mean_PBEsol_born_charge_along_a_b_c_e": [-3.24, -3.11, -2.84]}}, "framework's_bonds": {"ideal": 48, "lost": 0, "new": 0}, "valence_edge": {"over_the_mean_potential_at_the_oxygen_cores_eV": 123.82, "elements'_shares": {"O": 0.64, "Te": 0.22, "Ti": 0.13}}, "conduction_edge": {"over_the_mean_potential_at_the_oxygen_cores_eV": 124.94, "elements'_shares": {"Ti": 0.98}}}, "changes": {"from": "anatase TiO₂, stress-free", "1000 over the mean static permittivity": {"r²SCAN+rVV10": -1.5, "PBEsol": -4.9, "LDA": -9.4, "methods_agree_on_the_sign": "yes"}, "the permittivity between fields of ±1 MV/cm along the most polarisable axis": {"r²SCAN+rVV10": 7.0, "PBEsol": 23.1, "LDA": 38.8, "methods_agree_on_the_sign": "yes"}, "the gap, in eV": {"r²SCAN+rVV10": -1.42, "PBEsol": -1.34, "LDA": -1.56, "HSE06": -1.66, "dielectric-dependent hybrid": -1.52, "methods_agree_on_the_sign": "yes"}}, "r²SCAN+rVV10_structure": {"cell_A": [[3.813, 3.833, -0.082], [3.813, -3.833, 0.082], [0.0, 0.207, -9.766]], "fractional_positions": {"Ti": "0.9893 0.5107 0.4926; 0.2550 0.2450 0.2436; 0.0016 0.0056 0.0005; 0.2568 0.7221 0.7623; 0.7779 0.2432 0.7623; 0.7497 0.7503 0.2356; 0.4944 0.4984 0.0005", "Te": "0.4973 0.0027 0.5126", "O": "0.9803 0.5197 0.2873; 0.0035 0.4965 0.7246; 0.0223 0.0011 0.7974; 0.4919 0.0081 0.2724; 0.2439 0.2561 0.0362; 0.2176 0.2824 0.4354; 0.5348 0.9652 0.7134; 0.9920 0.0098 0.2004; 0.2367 0.7339 0.5579; 0.2563 0.7518 0.9606; 0.4989 0.4777 0.7974; 0.7661 0.2633 0.5579; 0.7561 0.7439 0.0372; 0.7392 0.7608 0.4511; 0.7482 0.2437 0.9606; 0.4902 0.5080 0.2004"}}, "notes_on_the_results": {"doubts": ["The cell has a polar distortion in r²SCAN+rVV10 and PBEsol but not in the LDA, so their static permittivities lie on opposite sides of a polar instability.", "In r²SCAN+rVV10 and PBEsol the cell is polar, so its permittivity may be a frozen ferroelectric's, and far from that at room temperature.", "In PBEsol and the LDA the gap is under 1 eV, where a functional's error in it weighs heavily on the permittivity."]}, "run_times": ["a search with the learned potential PET-MAD (24 atoms): 187 s on 16 vCPUs (AMD EPYC).", "PBEsol relaxation in VASP, 2 runs (24 atoms): 261 to 569 s each on 16 vCPUs (AMD EPYC).", "PBEsol forces on displaced atoms in VASP, 4 runs (24 atoms): 774 to 1,288 s each on 16 vCPUs (AMD EPYC).", "r²SCAN+rVV10 relaxation in VASP, 2 runs (24 atoms): 849 to 1,221 s each on 16 vCPUs (AMD EPYC).", "PBEsol permittivity and Born charges by perturbation theory in VASP, 2 runs (24 atoms): 595 to 649 s each on 16 vCPUs (AMD EPYC).", "r²SCAN+rVV10 forces on displaced atoms in VASP, 5 runs (24 atoms): 830 to 1,478 s each on 16 vCPUs (AMD EPYC, Intel Xeon).", "r²SCAN+rVV10 relaxation under constant forces in VASP (24 atoms): 638 s on 16 vCPUs (Intel Xeon).", "r²SCAN+rVV10 levels on a fine mesh in VASP (24 atoms): 805 s on 16 vCPUs (AMD EPYC).", "PBEsol relaxation under constant forces in VASP (24 atoms): 263 s on 16 vCPUs (AMD EPYC).", "PBEsol levels on a fine mesh in VASP, 2 runs (24 atoms): 257 to 299 s each on 16 vCPUs (AMD EPYC).", "LDA relaxation in VASP (24 atoms): 538 s on 16 vCPUs (AMD EPYC).", "LDA forces on displaced atoms in VASP, 2 runs (24 atoms): 202 to 482 s each on 16 vCPUs (AMD EPYC, Intel Xeon).", "LDA permittivity and Born charges by perturbation theory in VASP (24 atoms): 782 s on 16 vCPUs (Intel Xeon).", "LDA relaxation under constant forces in VASP (24 atoms): 142 s on 16 vCPUs (Intel Xeon).", "LDA levels on a fine mesh in VASP (24 atoms): 197 s on 16 vCPUs (Intel Xeon).", "HSE06 single point in VASP (24 atoms): 503 s on 32 vCPUs (Intel Xeon).", "dielectric-dependent hybrid single point in VASP (24 atoms): 553 s on 32 vCPUs (AMD EPYC)."]}